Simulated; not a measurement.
{"formula": "Pd2AuIn", "space_group": "Fm-3m", "property": "Bader charges", "method": {"name": "r²SCAN, with Bader's analysis of the density", "program": "our DFT code", "known_error": "In our tests on over 100 crystals, our DFT code's and VASP's mean charges of an element differed by 0.01 e in the median, and by about 0.3 e at most, in perchlorates, where our DFT code's match a calculation with all the electrons."}, "notes": ["A Bader charge is not an oxidation state: in a salt it's usually smaller, and in an alloy it also counts how the atoms share the space.", "Our own script averages the atoms' charges, and gives any maximum of the density on a bond between two like atoms of a non-metal or metalloid to those atoms.", "Electrons between the atoms, as in an electride, count as an atom's unless the density has a maximum there.", "The values leave out spin–orbit coupling."], "structure": {"cell": {"a": 6.44}, "sites": [["Pd", "8c", 0.25, 0.25, 0.25], ["Au", "4a", 0, 0, 0], ["In", "4b", 0.5, 0.5, 0.5]], "relaxed_in": "r²SCAN", "starting_structure": "a calculated one from the Materials Project"}, "values": {"mean_charges_e": {"Pd": -0.25, "Au": -0.32, "In": 0.82}, "mean_basin_volumes_Å3": {"Pd": 16.6, "Au": 18.5, "In": 15.1}}, "ground_state": {"method": "r²SCAN", "program": "our DFT code", "energy_above_hull_meV_per_atom": 34, "magnetic_order": "none"}, "notes_on_the_results": {"notes": ["The remaining notes are on the crystal's structure and ground state.", "The crystal lies 34 meV per atom above another structure of this formula, one from OQMD in space group P4/mmm."]}, "run_times": {"this_property": ["Our DFT code, r²SCAN single point with Bader charges (4 atoms, 15×15×15 k-mesh): 9 s on 4 vCPUs (AMD EPYC)."]}}